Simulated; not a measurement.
{"formula": "NbAgIn2", "space_group": "P4/mmm", "property": "orbital make-up of the electronic states", "method": {"name": "r²SCAN, with Löwdin's projections of the states", "program": "our DFT code", "known_error": "In our tests on 61 crystals, our DFT code and VASP agreed within 0.05 eV on a centre and 1 point on a share nine times in ten, but another choice of orbitals often changes a share by 10 to 60% of itself, and typically moves a centre by 0.1 eV, or by 0.3 for an early metal's d and 0.7 for a metal's p."}, "notes": ["Our DFT code projects the states on free atoms' orbitals, made orthogonal by Löwdin's method, and our own script averages over energy, so counts and shares are approximate.", "A shell's centre is the mean energy of the middle 80% of its filled states, over all its element's atoms, and its marks are the means around their 10% and 90% points. Its count includes its share of the bonds, so a formally empty shell has one too.", "Energies are from the Fermi level, and states are counted down to −12 eV, or −17 for Nb 4d, In 5s and In 5p. A shell may have gaps between its marks, so its centre is a mean and needn't be a level. Weight in a distant band can pull a mark far out, and the centre too.", "Densities of states are of both spins, and are converged to about 5%, except beside narrow peaks and in dips. Those at the Fermi level are averaged over about 0.1 eV, so beside a steep edge they take in its tail.", "The rest of the states lies in shells that aren't named, such as most elements' outer s, or in no orbital, as between the atoms. Most metals' empty p shells aren't projected on, so their neighbours' counts and shares take in part of that weight.", "These states are calculated without spin–orbit coupling, which would split In 5p."], "structure": {"cell": {"a": 4.374, "c": 4.045}, "sites": [["Nb", "1a", 0, 0, 0], ["Ag", "1c", 0.5, 0.5, 0], ["In", "2e", 0, 0.5, 0.5]], "relaxed_in": "r²SCAN", "starting_structure": "a calculated one from the Alexandria database"}, "values": {"filled_shells": {"Nb 4d": {"electrons_per_atom": 4.6, "centre_eV": -1.99, "lower_mark_eV": -5.5, "upper_mark_eV": -0.5}, "Ag 4d": {"electrons_per_atom": 9.7, "centre_eV": -5.47, "lower_mark_eV": -6.2, "upper_mark_eV": -4.1}, "In 5s": {"electrons_per_atom": 1.0, "centre_eV": -6.54, "lower_mark_eV": -9.1, "upper_mark_eV": -2.8}, "In 5p": {"electrons_per_atom": 2.2, "centre_eV": -3.76, "lower_mark_eV": -7.7, "upper_mark_eV": -1.3}}, "states_at_the_fermi_level_per_eV_per_atom": 0.25, "mean_states_per_eV_per_atom_in_ranges_from_the_fermi_level": {"−1.5 to 0 eV": 0.45, "−0.3 to 0 eV": 0.28, "0 to 0.3 eV": 0.28, "0 to 1.5 eV": 0.68}, "shares_at_the_fermi_level_percent": {"Nb 4d": 70, "In 5p": 18, "Ag 4d": 3, "In 5s": 3, "the rest": 6}, "states_at_the_fermi_level_per_eV_per_atom_of_its_element": {"Nb 4d": 0.69, "Ag 4d": 0.033, "In 5s": 0.014, "In 5p": 0.089}}, "ground_state": {"method": "r²SCAN", "program": "our DFT code", "energy_above_hull_meV_per_atom": 81, "magnetic_order": "none"}, "notes_on_the_results": {"notes": ["Within 1.5 eV of the Fermi level the density of states, per eV and atom and averaged over about 0.1 eV, is highest (0.97) at +1.05 eV. Within 1.5 eV of the Fermi level it is lowest (0.24) at +0.05 eV."]}, "run_times": {"this_property": ["Our DFT code, r²SCAN single point with density of states (4 atoms, 576 k-points, 3,600-point k-mesh for the density of states): 13 s on 4 vCPUs (AMD EPYC)."]}}